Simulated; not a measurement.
{"step": "Mo(N(CH3)2)2* + H* → Mo(N(CH3)2)* + HN(CH3)2*", "face": "Mo(321)", "about": "Part of a network of reactions for the thermal atomic layer deposition of Mo on itself. The slab was cut from the crystal at rev-vdW-DF2's lattice (a = 3.149 Å), and is 8.2 Å thick, with its lowest 45% of atoms held. It has narrow (110) terraces, between close-packed steps. In rev-vdW-DF2's tests of this slab with Cl, CO and an adatom, a finer k-mesh than the energies' moved an energy of adsorption by up to 0.02 eV (0.9%), a wider cell (where the site was the same) by 0.010 eV (0.5%), and more held layers by 0.007 eV (0.4%), where the percentages are of those energies' mean size.", "method": "Plane-wave PAW DFT in our DFT code. rev-vdW-DF2 made the structures and vibrations, from starts that learned potentials proposed, and r²SCAN+rVV10, optB88-vdW and RPBE are single points on those structures. optB88-vdW is close kin to rev-vdW-DF2, so their agreement shows little, and RPBE has no dispersion, so it binds large fragments too weakly. A star marks what is adsorbed. Each fragment is alone in its cell on a clean face, where a film that grows is crowded and rough. Energies are electronic, with no zero-point energy unless they say so. The slab is Mo66, with its lowest 30 atoms held, in a cell of 1.11 nm² by 25 Å, with a dipole correction. Its k-mesh is 2×2 shifted for structures and 3×3 for energies, which are extrapolated from a Gaussian smearing of 0.2 eV. Each energy had a search for lower electronic states. rev-vdW-DF2's also tested for a magnet, and the other methods have spin only where it found one. Wavenumbers are with the slab held still, so by the reduced mass the stretch of a bond to one of its atoms is too low, by up to about half where that atom is much the lighter. Reactants and products are each at their lowest found, and apart, from runs that aren't among those timed here. Atoms count as bonded within 1.22 times the sum of their covalent radii plus 0.1 Å, and hollows of different stacking aren't told apart.", "search": "The learned potential PET-MAD began 18 scans and 40 guesses with the bonds half made, and refined the lowest. Another learned potential climbed from 32 copies of the lowest tops. DFT tried 2 of the lowest paths, and a lower one may exist. Moves between sites and conformers are taken to be faster than the step. One calculator jumped between all these structures, which is the likely cause of any warning on its trajectory's energy.", "known_errors": ["Against 15 barriers of small molecules on Ru, Rh, Ir and NiAl, derived from measurements (three are those of functionals that match molecular beams, one of them RPBE), the mean absolute error was 0.41 eV (46% of the mean size) in rev-vdW-DF2, 0.50 (55%) in r²SCAN+rVV10, 0.35 (39%) in optB88-vdW and 0.16 (18%) in RPBE. On average rev-vdW-DF2 put the 7 from the gas 0.56 eV (77%) too low, the 5 splittings on the surface 0.29 eV (31%) too low and the 3 recombinations 0.28 eV (22%) too high. In rev-vdW-DF2, 29 differences between them of over 0.2 eV (0.87 on average) were 58% off, and 86% had the right sign. So rev-vdW-DF2 missed our pass mark (0.2 eV and 25%, with differences under 50% off and 85% right in sign). RPBE met it. Trends between faces are barely tested. No measured case had a halogen, a precursor or a large ligand, or was on Mo or a silicide.", "In all 26 whole reactions that were checked against tabulated enthalpies (of metal halides, carbonyls and RuO₄), all four methods put the way from the gaseous precursor to the film too far uphill, by a mean 1.6 to 1.9 eV a molecule (47% to 57% of the mean size). Their spread doesn't show this error, and how it's shared among the steps is unknown.", "A random 162 steps were searched again on PET-MAD alone, about three times as hard and from another seed. In rev-vdW-DF2 its top was over 0.1 eV lower (about 14% of a typical barrier) in 24, and that much higher in 11. Only 10 of the lower ones were converged saddles that lead to the products, and those were at most 0.5 eV lower.", "As a test of the program alone, VASP made r²SCAN+rVV10 single points on the same structures for 1099 steps of smaller fragments without spin. Its barriers differed from our DFT code's by a mean 0.004 eV (0.6% of their mean size), and by at most 0.03."], "outcome": "The top is a saddle that was converged on DFT's forces, with a negative curvature along its mode. DFT relaxations from its two sides gave the structures before and after it. Those could stop at 0.05 eV/Å, so either may be a shelf and no true minimum. It's the highest point of a path of several stages, not all of which DFT followed.", "top_above_the_reactants_eV": {"rev-vdW-DF2": 1.58, "r²SCAN+rVV10": 1.75, "optB88-vdW": 1.6, "RPBE": 1.52, "range": "0.23 eV, 14% of their mean size (0.17 eV without RPBE)"}, "reaction_energy_eV": {"rev-vdW-DF2": 0.79, "r²SCAN+rVV10": 0.86, "optB88-vdW": 0.78, "RPBE": 0.3, "range": "0.56 eV, 82% of their mean size (0.08 eV without RPBE)", "signs": "agree"}, "rates": {"about": "By transition-state theory, at kT/h over the highest in free energy of the top and the two sides, with no tunnelling, diffusion or count of equivalent paths. Where two fragments meet, a constant is per site, and is to be multiplied by both coverages. The adsorbate's atoms vibrate harmonically on a rigid slab, with imaginary modes and those under 50 cm⁻¹ raised to that, which understates the entropy of what is loosely bound.", "°C": [200, 300, 400], "forward": {"rev-vdW-DF2_zero_point_change_to_the_top_eV": 0.01, "rev-vdW-DF2_prefactor_over_the_top_at_300_°C_per_s": "8.2e+12", "log10_rate_constant_per_s": {"rev-vdW-DF2": [-4.1, -1.1, 1.0], "r²SCAN+rVV10": [-5.9, -2.5, -0.2], "optB88-vdW": [-4.3, -1.3, 0.9], "RPBE": [-3.4, -0.6, 1.5], "range": [2.5, 1.9, 1.7], "range_without_RPBE": [1.8, 1.4, 1.2]}}, "backward": {"rev-vdW-DF2_zero_point_change_to_the_top_eV": -0.2, "rev-vdW-DF2_prefactor_over_the_top_at_300_°C_per_s": "7.5e+11", "log10_rate_constant_per_s": {"rev-vdW-DF2": [5.4, 6.6, 7.4], "r²SCAN+rVV10": [4.5, 5.8, 6.8], "optB88-vdW": [5.1, 6.4, 7.2], "RPBE": [0.9, 2.8, 4.2], "range": [4.5, 3.8, 3.2], "range_without_RPBE": [0.9, 0.8, 0.6]}}}, "in_rev-vdW-DF2": {"apart": {"Mo(N(CH3)2)2*": "Mo to 6 Mo; N to 1 Mo (×2)", "H*": "H to 2 Mo", "Mo(N(CH3)2)*": "Mo to 6 Mo; N to 1 Mo", "HN(CH3)2*": "N to 1 Mo"}, "along_the_path": {"before": {"eV_against_the_top_on_the_structures_mesh": -1.52, "parting_Mo1–N6_Å": 2.14, "forming_N6–H20_Å": 2.85, "bonded": "Mo to 6 Mo; N to 1 Mo (×2); H to 3 Mo"}, "top": {"eV_against_the_top_on_the_structures_mesh": 0.0, "parting_Mo1–N6_Å": 2.23, "forming_N6–H20_Å": 1.31, "bonded": "Mo to 6 Mo; N to 1 Mo (×2); H to 1 Mo"}, "after": {"eV_against_the_top_on_the_structures_mesh": -0.46, "parting_Mo1–N6_Å": 2.35, "forming_N6–H20_Å": 1.03, "bonded": "Mo to 6 Mo; N to 1 Mo"}}, "at_the_top": {"bonds_to_the_slab_Å": {"Mo1–Mo(s)": [2.48, 2.55, 2.75, 2.91, 3.08, 3.14], "N6–Mo(s)": [2.47], "N15–Mo(s)": [2.27], "H20–Mo(s)": [1.9]}, "own_bonds_Å": {"Mo1–N6": 2.23, "C2–N6": 1.48, "N6–C7": 1.49, "Mo1–N15": 2.12, "C11–N15": 1.47, "N15–C16": 1.47, "N6–H20": 1.31}, "bader_charge_e": -0.41, "bader_charges_e": {"Mo1": 0.51, "C2": 0.29, "N6": -1.01, "C7": 0.27, "C11": 0.29, "N15": -1.1, "C16": 0.29}, "work_function_eV": {"clean": 4.45, "with_it": 3.48}, "d_band_centre_of_the_bonded_atoms_when_clean_eV": -0.2, "largest_move_of_a_slab_atom_Å": 0.19, "wavenumbers_cm-1": "1155i 59 86 98 102 115 129 148 164 177 180 201 206 233 248 251 261 276 386 397 472 490 863 893 896 995 999 1053 1075 1096 1099 1103 1124 1178 1185 1359 1373 1383 1397 1398 1406 1415 1417 1421 1422 1435 1436 1555 2821 2834 2874 2887 2893 2899 2921 2937 2961 2970 3006 3010", "structure_Å": "Mo1 0.00 0.00 0.80; C2 -0.80 -1.80 3.31; H3 -0.69 -2.76 3.86; H4 -0.62 -0.97 4.01; H5 -1.82 -1.73 2.92; N6 0.18 -1.73 2.20; C7 1.56 -1.81 2.74; H8 1.66 -2.68 3.41; H9 1.78 -0.89 3.31; H10 2.27 -1.90 1.91; C11 0.64 2.36 2.57; H12 0.63 3.46 2.69; H13 0.45 1.90 3.56; H14 1.65 2.06 2.23; N15 -0.39 1.93 1.60; C16 -1.70 2.23 2.19; H17 -2.51 1.87 1.53; H18 -1.80 1.74 3.18; H19 -1.83 3.32 2.33; H20 0.19 -2.92 1.64; Mo(s) -0.95 0.12 -1.48; Mo(s) 1.09 -1.80 -1.44; Mo(s) -0.01 2.57 -0.55; Mo(s) 1.99 0.62 -0.67; Mo(s) -0.83 -2.52 0.09; Mo(s) -2.96 -0.67 -0.01"}}, "run_times": ["a search for a fragment's poses with the learned potential PET-MAD (85 atoms): 560 s on 16 vCPUs (AMD EPYC).", "a search for a step's saddles with the learned potential PET-MAD (86 atoms): 1,317 s on 16 vCPUs (AMD EPYC).", "rev-vdW-DF2 search for a saddle and its ends in our DFT code, with the learned potential PET-MAD choosing the steps (86 atoms): 3,381 s on 16 vCPUs (Intel Xeon).", "rev-vdW-DF2 relaxation of a slab in our DFT code (66 atoms): 29 s on 16 vCPUs (AMD EPYC).", "rev-vdW-DF2 single point on a slab in our DFT code, with a search for lower electronic states, 3 runs (66 to 86 atoms): 16 to 375 s each on 16 vCPUs (AMD EPYC).", "r²SCAN+rVV10 single point on a slab in our DFT code, with a search for lower electronic states, 2 runs (66 to 86 atoms): 117 to 250 s each on 16 vCPUs (AMD EPYC, Intel Xeon).", "optB88-vdW single point on a slab in our DFT code, with a search for lower electronic states, 2 runs (66 to 86 atoms): 36 to 79 s each on 16 vCPUs (AMD EPYC).", "RPBE single point on a slab in our DFT code, with a search for lower electronic states, 2 runs (66 to 86 atoms): 34 to 48 s each on 16 vCPUs (AMD EPYC).", "searches for saddles and their ends with a learned potential, and not DFT (86 atoms): 27 s on one shared H100.", "rev-vdW-DF2 force constants of an adsorbate by finite differences in our DFT code, 4 runs (86 atoms): 442 to 1,854 s each on 16 vCPUs (AMD EPYC, Intel Xeon)."]}